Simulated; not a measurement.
{"formula": "Li2(OH)I", "space_group": "Pnma", "property": "point defect", "of": {"defect": "Ho on Li's site"}, "method": {"name": "HSE06 supercell at one k-point, with the atoms held where r²SCAN left them after a search in PBEsol, and corrected for its size, with the 4f electrons of Ho held in the core, as many as Ho³⁺ has, with a higher spin's energy counted from its closed shell's by a second code", "program": "VASP 6.6.1, with our DFT code for the band gap and the permittivities, our DFT code for the energy of a higher spin against its closed shell, and pydefect 0.10.1 for the correction", "known_error": "This sort of defect wasn't checked systematically, but donors' levels deeper than 0.1 eV were 0.3 eV from measured ones on average, and anion vacancies' 0.5 eV; any level at which the 4f shell of Ho gains or loses an electron is missing, and so is any charge that needs one. None of those checks against measurement had a state whose energy was counted from its closed shell's by a second code, as one is here."}, "notes": ["Charges from +2 to −2 were calculated, in a supercell of 80 atoms whose images lie 12.3 Å apart. There, at one mean-value k-point, away from Γ, VASP relaxed 18 defect structures with PBEsol, and then, with r²SCAN, the best at each charge that the defect held. A relaxation stops, often at its first step in the second functional, once it is predicted to gain under 4 meV more in the first or 8 meV in the second, and that gain is counted. One that runs out of steps may have up to 50 meV left. The size correction (after Kumagai and Oba) uses a static permittivity of 4.3 to 5.0 by axis.", "The 4f electrons of Ho are held in the core, so any band edge, level or trapping that they would bring is left out.", "The remaining notes are on the crystal's structure and ground state.", "The gap in r²SCAN is typically 20 to 30% too narrow, by our tests.", "With spin–orbit coupling a gap in r²SCAN is usually too narrow, so it needn't be nearer the real one than the gap without."], "caution": "Some of these results are doubtful; see the notes after them.", "structure": {"cell": {"a": 10.335, "b": 5.556, "c": 6.664}, "sites": [["Li", "8d", 0.1095, 0.0004, 0.061], ["O", "4c", 0.4804, 0.25, 0.4177], ["H", "4c", 0.4499, 0.25, 0.2804], ["I", "4c", 0.3258, 0.25, 0.9154]], "relaxed_in": "r²SCAN", "starting_structure": "a calculated one from the Materials Project"}, "values": {"host_band_gap_eV": 5.45, "stable_charges": [2, 1, 0, -1], "transition_levels": [{"charges": "+2/+1", "above_valence_band_eV": 3.51, "below_conduction_band_eV": 1.94}, {"charges": "+1/0", "above_valence_band_eV": 4.51, "below_conduction_band_eV": 0.94}, {"charges": "0/-1", "above_valence_band_eV": 5.24, "below_conduction_band_eV": 0.21}]}, "ground_state": {"method": "r²SCAN", "program": "our DFT code", "energy_above_hull_meV_per_atom": 0, "magnetic_order": "none"}, "notes_on_the_results": {"notes": ["VASP then ran HSE06 on four of the defect's structures and on the perfect cell, with the atoms held. Those are the states that were stable in r²SCAN or might become so, and the hybrid hasn't tested any other charge. The valence-band top is the perfect cell's highest level, moved by r²SCAN's step from its k-point to the true top, and the gap of 5.4 eV is HSE06's by our DFT code. These values leave out spin–orbit coupling, which narrows the ground state's gap by 0.24 eV.", "As the Fermi level rises through the gap, the defect's charge goes from +2 to +1, then 0, then −1. (+2/+1) lies 3.51 eV above the valence-band top and 1.94 eV below the conduction-band bottom. (+1/0) lies 4.51 eV above the valence-band top and 0.94 eV below the conduction-band bottom. (0/−1) lies 5.24 eV above the valence-band top and 0.21 eV below the conduction-band bottom.", "At a charge of +2, it has 2 O at 2.17 to 2.22 Å, 1 H at 2.63 Å and 2 I at 3.02 to 3.06 Å, where Li had 2 O at 1.93 Å, 1 H at 2.41 Å and 2 I at 2.81 Å, and lies 1.0 Å off the site, and one H atom has moved 1.1 Å away from the defect's site. At a charge of +1, with one unpaired electron and 87% of the atoms' spin on one Ho, it has 2 O at 2.19 to 2.23 Å, 1 H at 2.67 Å and 1 I at 3.02 Å, where Li had 2 O at 1.93 Å, 1 H at 2.41 Å and 2 I at 2.81 Å (of which 1 I is now 3.45 Å away), and lies 1.2 Å off the site, and one H atom has moved 1.1 Å away from the defect's site. At a charge of 0, with two unpaired electrons and 50% of the atoms' spin on one Ho, it has 2 O at 2.27 to 2.33 Å, 2 H at 2.69 to 2.74 Å and 2 I at 2.97 to 3.13 Å, where Li had 2 O at 1.93 Å, 2 H at 2.41 Å and 2 I at 2.81 Å, and lies 0.8 Å off the site, and one I atom has moved 1.0 Å away from the defect's site. At a charge of −1, with one unpaired electron and 62% of the atoms' spin on one Ho, it has 2 O at 2.33 Å, 2 H at 2.51 to 2.77 Å and 2 I at 3.04 to 3.21 Å, where Li had 2 O at 1.93 Å, 2 H at 2.41 Å and 2 I at 2.81 Å, and lies 0.8 Å off the site, and one I atom has moved 1.1 Å away from the defect's site.", "Where a closed shell's last filled and first empty orbitals lay close in energy and were at least partly localised, our DFT code relaxed it in r²SCAN both without spin and as a triplet. For the charge of 0, where they lay 0.89 eV apart, the triplet was then relaxed in VASP too, and there it lies 0.13 eV lower than the closed shell, and so takes its place. So the spin at 0 is unsure in r²SCAN. Our DFT code then ran HSE06 on both spins, each held at its own structure in r²SCAN. The higher spin's energy is VASP's for the closed shell plus our DFT code's difference, and its atoms' spins are our DFT code's, by Hirshfeld's partition. In HSE06 the triplet at 0 is 0.02 eV lower than the closed shell, and takes its place. That is too near for HSE06 to settle the spin. No state with opposed spins and no net moment was sought.", "Each charge's spin was chosen at a k-point that splits degenerate levels, and in PBEsol unless another came close there or a triplet was run as above, so a higher one may be the true one. Only the nearest neighbours are listed, so longer bonds may be left out.", "HSE06 often makes so wide a gap too narrow, by a few tenths of an eV or, in the widest, by over 2 eV, so levels may lie further from one edge or both than is given, and one just inside the true gap may be missed.", "The remaining notes are on the crystal's structure and ground state.", "The competing phase LiI in space group P6_3mc has its ions in tetrahedra, and isn't the usual form, which is rock salt."]}, "run_times": {"this_property": ["Our DFT code, r²SCAN single point (20 atoms, 24 k-points): 11 s on 4 vCPUs (AMD EPYC).", "Our DFT code, HSE06 single point with band energies (20 atoms, 18 k-points, bands at 2 k-points): 52 s on 16 vCPUs (AMD EPYC).", "Our DFT code, r²SCAN single point with band energies (20 atoms, 64 k-points, bands at 4 k-points): 17 s on 4 vCPUs (AMD EPYC).", "Our DFT code, r²SCAN DFPT Γ-point phonons, permittivity and Born charges with their ground state (20 atoms, 24 k-points, further k-points of its own for the field's response): 28 s on 16 vCPUs (AMD EPYC).", "pydefect, finite-size charge corrections, 22 runs: 2 to 4 s each on 4 vCPUs, summing to 54 s.", "Our DFT code, r²SCAN relaxation of a supercell's atoms, to compare its spins, 2 runs (80 atoms, 1 k-point): 75 s (2 steps) and 3.9 min (spin-polarised, 5 steps) on 4 vCPUs (Intel Xeon).", "Our DFT code, HSE06 single point of a supercell, to compare its spins, 2 runs (80 atoms, 1 k-point): 6.5 min and 16 min (spin-polarised) on 4 vCPUs (Intel Xeon).", "Its runs, timed or not, include those on the perfect crystal, and the semilocal search for the defect's structures."]}}